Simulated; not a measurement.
{"formula": "Ni2MnGa", "space_group": "Fm-3m", "property": "relaxed structure and ground state", "method": {"name": "MS2", "program": "VASP 6.6.1", "in_general": "The crystal is relaxed with density functional theory in VASP, a plane-wave PAW code, using MS2, a meta-GGA functional, with spin. DFT starts from a learned potential's guess (PET-MAD or PET-OMat) where that lies near the starting structure, and from the starting structure too where the guess goes far. A few collinear magnetic orders are tried wherever a moment survives, and the relaxation keeps the starting symmetry unless such an order lowers it. All this is at 0 K, for perfectly ordered crystals, without zero-point energy, spin–orbit coupling, a Hubbard U or long-range dispersion forces. VASP gives the energies, forces and stresses, and our own optimiser moves the atoms and the cell, with the stress corrected for the finite cutoff. In our tests, runs on one structure settled in states up to 0.17 eV per atom apart, and volumes were up to 8% too small.", "caveats": ["In our tests on magnetic metals, MS2's runs in VASP on one structure settled in states up to 0.17 eV per atom apart."]}, "structure": {"cell": {"a": 5.756}, "sites": [["Ni", "8c", 0.25, 0.25, 0.25], ["Mn", "4a", 0, 0, 0], ["Ga", "4b", 0.5, 0.5, 0.5]], "relaxed_in": "MS2", "starting_structure": "a calculated one from the Materials Project", "before_relaxation": {"space_group": "Fm-3m", "cell": {"a": 5.768}, "sites": [["Ni", "8c", 0.25, 0.25, 0.25], ["Mn", "4a", 0, 0, 0], ["Ga", "4b", 0.5, 0.5, 0.5]]}}, "values": {"volume_Å3_per_atom": 11.92, "density_g_per_cm3": 8.43, "formation_energy_eV_per_atom": -0.335, "band_gap_eV": 0.0, "magnetic_order": "ferromagnetic", "net_spin_moment_μB_per_formula_unit": 5.13, "largest_atomic_spin_moment_μB": 3.57}, "notes_on_the_results": {"notes": ["Relaxed Ni₂MnGa: space group Fm-3m, 4 atoms in the primitive cell, 11.92 Å³ per atom, 8.43 g/cm³", "Neighbours: Ni has 4 Mn at 2.49 Å, 4 Ga at 2.49 Å and 6 Ni at 2.88 Å. Mn has 8 Ni at 2.49 Å and 6 Ga at 2.88 Å. Ga has 8 Ni at 2.49 Å and 6 Mn at 2.88 Å.", "Formation energy: −0.335 eV per atom, from ferromagnetic fcc Ni (space group Fm-3m), antiferromagnetic distorted δ-Mn (space group I4/mmm, not its usual form) and α-Ga (space group Cmce).", "Magnetism: ferromagnetic, with a net moment of 5.13 μB per formula unit (μ₀M = 1.254 T). The moments within atomic spheres, whose radii are about 0.4 of each atom's shortest bond and so grow with it, are Ni 0.73, Mn 3.57 μB.", "This is the lowest state found from six collinear starts. On the structure relaxed from parallel spins, rougher runs with fewer k-points give the states these energies in meV per Ni or Mn atom, by the share of Mn–Mn pairs that are opposed: parallel, 0; 1/4 at 4.07 Å and half at 5.76 Å, +27; half at 4.07 Å and all at 5.76 Å, +47; 2/3 at 4.07 Å and 1/3 at 5.76 Å, +49. With each relaxed and with the full k-points, the best other state of short period lies 43 meV per Ni or Mn atom higher. An order that turns over less often, as with two layers up and two down, or unevenly, as with one spin in four, lies closer to parallel spins, at +21 meV per Ni or Mn atom with the full k-points, but isn't counted as the best other state. The list leaves out further states, from +57 up.", "Band gap (MS2): none, so it is a metal. The density of states at the Fermi level, averaged over about 0.1 eV, is 0.89 per eV per atom. Its spin polarisation is 63%, in favour of the minority spin."]}, "run_times": {"this_calculation": ["VASP, MS2 single point, 5 runs (spin-polarised, light settings): from 99 s (4 atoms, 5×5×5 k-mesh) to 12 min (8 atoms, 256 k-points) on 4 vCPUs (AMD EPYC), summing to 31 min.", "VASP, MS2 single point, 4 runs (spin-polarised): from 9.2 min (16 atoms, 128 k-points, light settings) to 18 min (16 atoms, 256 k-points) on 16 vCPUs (AMD EPYC), summing to 48 min.", "The learned potential PET-OMat, finite-difference Hessian to precondition DFT's relaxation, 4 runs: from 9 s to 13 s (both of those: 4 atoms) on 4 vCPUs (AMD EPYC), summing to 44 s.", "VASP, MS2 relaxation, 4 runs (spin-polarised): from 4.2 min (4 atoms, 432 k-points, 3 steps) to 38 min (16 atoms, 121 k-points, 4 steps) on 16 vCPUs (AMD EPYC), summing to 69 min.", "VASP, MS2 single point with band energies (4 atoms, 13×13×13 k-mesh, bands at 96 k-points, spin-polarised): 4.6 min on 16 vCPUs (AMD EPYC).", "Together these used 35 vCPU-hours."]}}